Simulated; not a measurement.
{"formula": "Zr6FeAg2", "space_group": "P-62m", "property": "altermagnetism and spin splitting", "method": {"name": "r²SCAN", "program": "dft", "known_error": "Its classing of a given order agreed with a second analysis for all 137 antiferromagnets in our tests, so it is as sure as the calculated order and structure."}, "notes": ["The remaining notes are on the crystal's structure and ground state.", "r²SCAN puts the magnetic metals Cr, Fe and Co too low in energy beside many of their compounds, so one that has been made can seem unstable, most of all where that element is among its competing phases.", "r²SCAN can give a metal moments that are too large, or that the real one lacks, and can choose the wrong order."], "caution": "The crystal's structure or ground state is in some doubt; see the notes after the results.", "structure": {"cell": {"a": 8.084, "c": 3.244}, "sites": [["Zr", "3f", 0.39, 0, 0], ["Zr", "3g", 0.7579, 0, 0.5], ["Fe", "1a", 0, 0, 0], ["Ag", "2d", "1/3", "2/3", 0.5]], "relaxed_in": "r²SCAN", "starting_structure": "a calculated one from the Alexandria database"}, "values": {"is_altermagnet": false, "largest_spin_moment_within_a_sphere_μB": 1.0}, "ground_state": {"method": "r²SCAN", "program": "dft", "energy_above_hull_meV_per_atom": 101, "magnetic_order": "antiferromagnetic", "kind_of_order_is_decided_in_this_method": false}, "notes_on_the_results": {"notes": ["In the calculated order, spins are parallel out to 6.49 Å, and opposed in 2/3 of the Fe–Fe pairs at 8.08 Å and in 2/3 at 8.71 Å. The real crystal's pattern can be another.", "It isn't an altermagnet, since a translation takes one spin's atoms to the other's, which makes the two spins' bands the same at every k-point. None of the orders that were searched is one.", "The remaining notes are on the crystal's structure and ground state.", "The magnetic order is undecided, since the lowest states are too close to rank with confidence.", "In its magnetic order, a distortion shifts atoms by up to 0.01 Å, which is averaged out in the structure that is given."]}}